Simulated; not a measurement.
{"formula": "CePtSi2", "space_group": "Cmcm", "property": "magnetic ordering temperature, exchange couplings and magnons", "method": {"name": "r²SCAN linear response, with a classical Monte Carlo", "program": "The DFT code and UppASD 6.0.2"}, "notes": ["The spins are turned slightly, with all the electrons free to relax, and the energy is mapped on E = −Σ J e·e over pairs of unit vectors, so a positive J favours parallel spins.", "The response is on a k-mesh of 320 points, with 172 empty bands and a smearing of 0.1 eV.", "The Curie–Weiss temperature is much rougher than an ordering temperature, and can have the wrong sign where couplings compete.", "The remaining notes are on the crystal's structure and ground state.", "r²SCAN leaves the 4f electron of trivalent Ce at the Fermi level, which can make an insulator a metal. A partly filled 4f shell has several states in r²SCAN, and a calculation can end in one that is up to 0.1 eV per atom above the lowest.", "r²SCAN can give a metal moments that are too large, or that the real one lacks, and can choose the wrong order."], "caution": "Some of these results are doubtful; see the notes after them.", "structure": {"cell": {"a": 4.294, "b": 16.749, "c": 4.235}, "sites": [["Ce", "4c", 0, 0.1043, 0.25], ["Pt", "4c", 0, 0.3201, 0.25], ["Si", "4c", 0, 0.4643, 0.25], ["Si", "4c", 0, 0.7509, 0.25]], "relaxed_in": "r²SCAN", "starting_structure": "a measured one from the Crystallography Open Database"}, "values": {"neel_temperature_K": null}, "measured": ["The measured magnetic order is antiferromagnetic, a spin-density wave, at 0.24 K, by neutron diffraction, on a single crystal (Dissanayake et al., arXiv:2206.08231, 2022).", "A real order can be non-collinear, or repeat over a longer distance than any of the few arrangements that are calculated."], "ground_state": {"method": "r²SCAN", "program": "dft", "energy_above_hull_meV_per_atom": 0, "magnetic_order": "antiferromagnetic"}, "notes_on_the_results": {"notes": ["Because of the f moments of Ce, none of the figures below is given as a value.", "In this calculation it is a metal. Its spins are Ce 0.90 μB, with what they induce around them. Spin–orbit coupling is left out, and the functional describes the f moments of Ce badly, so what follows may be far from the truth.", "The chief couplings in meV, each with the first atom's number of such neighbours and how their spins lie: Ce–Ce −1.19 (1 at 4.08 Å, opposed), −0.12 (1 at 4.08 Å, parallel), −2.52 (2 at 4.23 Å, opposed), −1.08 (2 at 4.29 Å, opposed), +0.48 (2 at 5.93 Å, half opposed), −0.15 (1 at 5.93 Å, opposed), +0.03 (1 at 5.93 Å, parallel), −0.18 (2 at 6.03 Å, parallel), −0.05 (2 at 6.03 Å, parallel), +0.48 (2 at 8.65 Å, parallel), −0.02 (2 at 8.65 Å, opposed). They are chosen by strength, number and nearness, and the strongest left out is Ce–Ce −0.38 (1 at 9.50 Å, parallel), −0.27 (1 at 9.50 Å, opposed), +0.03 (6 at 9.50 Å, 83% opposed).", "All of one atom's couplings add up to: Ce +8.55 meV. In such a sum each counts as positive where it favours this order. The model fades them out between 7 and 14 Å, and each sum is of the faded ones, though the chief couplings are given whole. Pairs that the crystal's symmetry relates have different couplings in this order, which no Heisenberg model on a rigid lattice would give. One cause may be that the order strains the cell, so that the pairs' lengths differ from those listed by up to 0.02 Å. The couplings are therefore averaged, and then add up to: Ce +6.64 meV. In the model, parallel spins lie 7.5 meV per spin above this order, with the structure held.", "Cooled in UppASD, the model ends in a spiral or canted state, 0.38 meV per spin below this order. That gain is 10.3% of the cooled state's energy. In that state the Ce–Ce pairs at 4.08 Å that are parallel in this order have a mean cosine of −0.27, and the Ce–Ce pairs at 4.23 Å that are opposed in this order have a mean cosine of −0.85. That is for the averaged couplings. With those that were calculated, a small turn lowers this order's energy.", "In a classical Monte Carlo (UppASD) the cooled state orders at 13 K, against 29 K in mean field. That state isn't the collinear order that was calculated. Couplings from small turns may not hold so far from the calculated order, so they suggest only that turning some spins would lower it. In one direction its order has next to no stiffness, since its layers or chains are hardly coupled or since couplings cancel, and a lone layer or chain of such spins never quite orders. So the Monte Carlo's figure is only an estimate: the temperature at which the order spreads across the finite sample that was simulated, or across one of its layers. Whether and where the real crystal orders would depend on its anisotropy and on quantum fluctuations, which are left out. The Curie–Weiss temperature is −33 K."]}, "run_times": {"this_property": ["r²SCAN single point (16 atoms, 60 k-points, spin-polarised, light settings): 45 s on 16 vCPUs (AMD EPYC).", "r²SCAN single point with exchange couplings, with its SCF unconverged (16 atoms, 320 k-points, spin-polarised): 5.7 min on 32 vCPUs (AMD EPYC).", "r²SCAN single point with exchange couplings (16 atoms, 320 k-points, spin-polarised): 50 min on 32 vCPUs (AMD EPYC).", "UppASD, classical Heisenberg Monte Carlo temperature scan with the model's ground state (4 spins and 312 couplings per cell, supercells of some thousands of spins): 2.8 min on 16 vCPUs (AMD EPYC).", "Together these used 31 vCPU-hours."]}}